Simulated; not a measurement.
{"property": "capture of carriers at a defect's level", "host": "α-Al₂O₃", "formula": "Al2O3", "space_group": "R-3c", "defect": "N on a site of O next to Si on a site of Al", "symbol": "N_O–Si_Al", "level": "(-1/-2)", "method": "Every value is calculated by DFT, and not measured, in our plane-wave PAW DFT code. Each is under its method's name: the screened hybrid HSE06; DD-r²SCAN, which is r²SCAN with a share of 1/ε∞ = 0.322 of unscreened exact exchange; the middle-range hybrid HISS; or plain r²SCAN, whose gap is too narrow. The cell has 190 sites, on r²SCAN's lattice, with one mean-value k-point and smooth cutoffs centred on 510 eV (HSE06 and HISS) and 540 eV (DD-r²SCAN and r²SCAN). Each charge's start came from a search of many sites, shapes and spins in r²SCAN and HSE06, on an earlier build. HSE06 relaxed those starts. To find two states that a downhill path joins, one charge's structure is then given the other charge and relaxed. Each method relaxed both states at those spins, and followed each along the line through the minima, with closed shells kept unpolarised. Lower electronic states were searched for at both minima's structures, and not at the other points. The points take a looser SCF tolerance than the default, which moved a test's energy by under 0.2 meV. Where the carrier leaves its orbital on the defect, the difference of the two curves is extended as a straight line. Levels have Kumagai and Oba's correction (Phys. Rev. B 89, 195205), and count from that method's own band edges. The ions beyond the cell are added, as a second vibration that a point charge displaces, to the relaxation energies, Huang–Rhys factors, light, barriers and cross-sections. Cross-sections follow Alkauskas, Yan and Van de Walle (Phys. Rev. B 90, 075202), on each method's anharmonic curves. All take HSE06's electron–phonon coupling with the bands within 26 meV of the edge, uncorrected for the cell's charge, and a point charge's Sommerfeld factor at HSE06's harmonic mean mass. That analysis is by our own code. There is no spin–orbit coupling, dispersion term, vibrational entropy or narrowing of the gap by vibrations.", "lab_check": {"result": "This kind missed most of the marks that were set before it was compared with measurements. Only its levels passed. The figures are HSE06's, mostly for Si, Ge and GaN, and no gate oxide or silicon nitride was checked.", "levels": "Passed in HSE06 and DD-r²SCAN, and missed in the other two. 55 of 57 were found, and missed by 0.13 eV on average (10% of the gap), and by up to 0.67. DD-r²SCAN's missed by 0.13, HISS's by 0.18 and r²SCAN's by 0.28. Differences within a host missed by 0.14 eV, which is 90% of their mean size, though those over 0.2 eV had the right sign in 93% of pairs. The only three in oxides (Ga₂O₃ and ZnO) were all about 0.4 eV too shallow (34 to 71% of their depth). HSE06's gaps of GaN and AlN are 8% too narrow, and the other hybrids' 5 to 16% too wide. Oxides' gaps may be further off.", "relaxation_energies": "Missed. 20 were too large by 0.17 eV on average (53% of the measured mean), as an offset and not a factor, and the other hybrids' were larger still. In GaN about 0.07 eV of that comes from how the measured ones are defined. Changes within a host were good to 28%, and those over 0.1 eV had the right sign in 96% of pairs. Ten phonon energies were 37% too low, largely as they leave out the ions beyond the cell.", "light": "Missed. All 16 energies were too low, by 0.45 eV on average (17%; DD-r²SCAN's missed by 12% and HISS's by 11%) and by up to 1.3 in ZnO, though changes over 0.2 eV within a host all had the right sign. Ten widths in GaN were within 11% on average, but their order was unreliable.", "cross_sections": "Missed badly. 30 of 44 got a value. The 16 that release under three times their relaxation energy were off by a median factor of 10, and by up to 10⁵. The other 14 were off by a median factor of about 6,000, and by up to 10¹⁰ or more, nearly all too low, as were all 7 at attractive centres.", "barriers": "Missed. The cross-sections' own had a value for only 11, which missed by 0.02 eV on average, or as much as their size. Of the 16 classical barriers on the curves, 8 were under 0.1 eV, and the rest were 0.12 to 2.3 eV. So a high barrier or a small cross-section here doesn't show that the real capture is slow."}, "known_error": "A random sample, of 69 levels of 25 defects, was repeated in HSE06 in a cell about twice as large, at one k-point. In gaps over 2 eV the levels moved by 0.3% of the gap on average, the relaxation energies by 1.5% of their mean and the barriers by 5% of theirs. In narrower gaps those were 1.3%, 7% and 27%, the last mostly in a few cases. Cross-sections typically moved under twofold, but at worst by over 10⁵ (in Ge). By the later, fuller set of those repeats, about one in nine distances between the minima, and one in seven Huang–Rhys factors, moved by 10% or more. Searching 26 crossings in all coordinates changed their barriers by about 20% of their mean, and lowered 5 by over 0.1 eV. In a small cell, VASP's HSE06 repeated 172 sums of the two relaxation energies to 0.3% of their mean in the wider gaps, and to 0.5% in the narrower. In one more it ended in another electronic state, and was 55% higher. A barrier that rests on an extended curve is rough. Searching 61 defects again, with three times the random moves, found a lower state at 7 of their 183 stable charges (4%).", "definitions": "Q is the mass-weighted distance along the straight line from the higher charge's minimum (x = 0) to the lower's (x = 1). A charge's relaxation energy is its energy at the other's structure above its own minimum. Its phonon energy is from the cell's curvature along Q about that minimum, and its Huang–Rhys factor counts the phonons in its relaxation. A barrier on the curves is the least classical energy at which the two states meet, with the carrier at its band's edge. Tunnelling or a crossing off the line can make a real activation energy far lower, and a repulsive centre's field adds to it. Marcus's is (released − λ)²/4λ, for the mean relaxation energy λ, where the two are within twofold. A capture is inverted if it releases more than the final charge's relaxation energy. Light's energies are vertical ones, between the level and that band's edge. They're given where they lie in the gap and both charges keep the carrier on the defect, and don't show that it glows. A width is at half height, for a Gaussian. It takes one vibration along the line for all those in the cell, and so is narrower than they would give wherever soft and stiff ones both take part. A cross-section is for direct capture by many phonons alone, into one final structure, and is the coefficient over √(3kT/m), with the density-of-states mass. It leaves out capture through excited or hydrogen-like states, other vibrations, Auger capture and light, so a real one can be far larger. The carrier is taken to be in its band, though many oxides trap holes by themselves. A host's atom between the sites, with an empty site beside it, has sometimes just swung aside by about 1 Å, with its bonds whole. A small v is a vacancy.", "notes_with_values_in_HSE06_unless_they_name_another_method": ["Some of these results are doubtful; see the notes after them."], "band_gap_eV": {"HSE06": 8.11, "DD-r²SCAN": 10.15, "HISS": 9.45, "r²SCAN": 7.15}, "level_above_valence_band_eV": {"HSE06": 6.4, "DD-r²SCAN": 7.69, "HISS": 7.18, "r²SCAN": 5.75}, "distance_between_the_minima_u½Å": {"HSE06": 1.83, "DD-r²SCAN": 1.88, "HISS": 1.89, "r²SCAN": 1.82}, "longest_move_of_an_atom_Å": {"HSE06": 0.18, "DD-r²SCAN": 0.18, "HISS": 0.18, "r²SCAN": 0.18}, "part_of_each_relaxation_energy_from_ions_beyond_the_cell_eV": 0.39, "states": [{"charge": -1, "net_spin_μB": 1, "structure_in_HSE06": "One N lies on a 4-fold site of O, with 1 Si at 1.66 Å and 3 Al at 1.88 to 1.96 Å. One Si lies between the sites, with 1 N at 1.66 Å and 2 O at 1.69 Å. A 6-fold site of Al is empty, 1.87 Å from the N and 1.18 Å from the Si. Those two atoms are 1.66 Å apart.", "relaxation_energy_eV": {"HSE06": 1.91, "DD-r²SCAN": 2.05, "HISS": 2.07, "r²SCAN": 1.9}, "phonon_energy_meV": {"HSE06": 59, "DD-r²SCAN": 60, "HISS": 60, "r²SCAN": 59}, "Huang_Rhys_factor": {"HSE06": 29.0, "DD-r²SCAN": 31.0, "HISS": 32.0, "r²SCAN": 29.0}}, {"charge": -2, "net_spin_μB": 0, "structure_in_HSE06": "One N lies on a 4-fold site of O, with 1 Si at 1.69 Å and 3 Al at 1.88 to 1.96 Å. One Si lies between the sites, with 1 N at 1.69 Å and 2 O at 1.75 Å. A 6-fold site of Al is empty, 1.87 Å from the N and 1.35 Å from the Si. Those two atoms are 1.69 Å apart.", "relaxation_energy_eV": {"HSE06": 1.98, "DD-r²SCAN": 2.17, "HISS": 2.22, "r²SCAN": 1.91}, "phonon_energy_meV": {"HSE06": 70, "DD-r²SCAN": 71, "HISS": 71, "r²SCAN": 70}, "Huang_Rhys_factor": {"HSE06": 26.0, "DD-r²SCAN": 29.0, "HISS": 29.0, "r²SCAN": 25.0}}], "electron_capture": {"reaction": "N_O–Si_Al(-1) + e⁻ → N_O–Si_Al(-2)", "centre": "repulsive", "energy_released_eV": {"HSE06": 1.72, "DD-r²SCAN": 2.46, "HISS": 2.26, "r²SCAN": 1.4}, "barrier_on_the_curves_eV": {"HSE06": 0.01, "DD-r²SCAN": 0.01, "HISS": 0.0, "r²SCAN": 0.04}, "Marcus's_barrier_eV": {"HSE06": 0.01, "DD-r²SCAN": 0.01, "HISS": 0.0, "r²SCAN": 0.03}, "emitted_light_eV": {"DD-r²SCAN": 0.28}, "absorbed_light_that_frees_the_carrier_eV": {"HSE06": 3.63, "DD-r²SCAN": 4.51, "HISS": 4.33, "r²SCAN": 3.3}, "direct_multiphonon_cross_section_at_300_K_cm²": {"HSE06": 7.2e-16, "DD-r²SCAN": 8.5e-16, "HISS": 9.9e-16, "r²SCAN": 3.1e-16}, "its_range_among_the_hybrids_in_decades": 0.1, "in_HSE06": {"coupling_eV_per_u½Å": 0.18, "coupling_taken_at": "N_O–Si_Al(-2)", "Sommerfeld_factor_at_300_K": 0.011, "coefficient_at_300_K_cm³_per_s": 1.4e-08, "cross_section_cm²": {"150 K": 2e-16, "450 K": 1.2e-15}, "its_activation_energy_near_300_K_eV": 0.04}}, "hole_capture": {"reaction": "N_O–Si_Al(-2) + h⁺ → N_O–Si_Al(-1)", "centre": "attractive", "energy_released_eV": {"HSE06": 6.4, "DD-r²SCAN": 7.69, "HISS": 7.18, "r²SCAN": 5.75}, "barrier_on_the_curves_eV": {"HSE06": "over 2.5", "DD-r²SCAN": "over 2.5", "HISS": "over 2.5", "r²SCAN": "over 2.5"}, "Marcus's_barrier_eV": {"HSE06": "over 2.5", "DD-r²SCAN": "over 2.5", "HISS": "over 2.5", "r²SCAN": 1.94}, "emitted_light_eV": {"HSE06": 4.48, "DD-r²SCAN": 5.64, "HISS": 5.11, "r²SCAN": 3.85}, "its_width_at_0_K_eV": {"HSE06": 0.85, "DD-r²SCAN": 0.89, "HISS": 0.89, "r²SCAN": 0.85}, "absorbed_light_that_frees_the_carrier_eV": {"DD-r²SCAN": 9.86, "HISS": 9.4}, "doubts_on_the_cross_section": "In HSE06 the capture releases over three times its relaxation energy, where one vibration gives far too little, and other routes usually take over. An attractive centre often captures much faster through its hydrogen-like states.", "direct_multiphonon_cross_section_at_300_K_cm²": {"HSE06": "under 1e-24", "DD-r²SCAN": "under 1e-24", "HISS": "under 1e-24", "r²SCAN": "under 1e-24"}, "in_HSE06": {"coupling_eV_per_u½Å": 0.0056, "coupling_taken_at": "N_O–Si_Al(-1)", "Sommerfeld_factor_at_300_K": 31.0}}, "agreement_between_methods": {"the_level_lies": {"in the gap's upper half": "HSE06, DD-r²SCAN, HISS and r²SCAN"}, "the_lower_barrier_on_the_curves_is": {"the electron's": "HSE06, DD-r²SCAN, HISS and r²SCAN"}, "the_electron's_capture_is": {"not inverted": "HSE06 and r²SCAN", "inverted": "DD-r²SCAN and HISS"}, "the_hole's_capture_is": {"inverted": "HSE06, DD-r²SCAN, HISS and r²SCAN"}, "range_of_λ_among_the_hybrids_as_percent_of_its_mean": 9}, "atoms_in_HSE06": {"orbital_that_takes_the_carrier": "By Löwdin's projections at x = 0.5 and one k-point, which can make like atoms differ, it has 43% on Si1 (mostly p), 13% on Al4 (mostly p), 8% on O8 (mostly p), 7% on O6 (mostly p), 7% on O7 (mostly p) and 6% on N1 (mostly p), and 1% on the half of the atoms that is furthest from the defect.", "columns": "atom | place at x = 0, in Å from the defect's middle | move to x = 1, in Å | moments at x = 0 and 1, in μB | Bader charges likewise", "nearest_atoms": ["N1 | -0.49 0.98 0.18 | 0.01 -0.01 0.01 | 0.06 0.00 | -2.40 -2.41", "Si1 | 0.24 -0.47 0.50 | 0.00 0.00 0.17 | 0.40 0.00 | 2.46 1.76", "O1 | -0.62 -1.89 0.19 | -0.02 -0.01 0.00 | 0.05 0.00 | -1.73 -1.74", "O2 | 1.89 -0.60 0.19 | 0.02 0.00 0.00 | 0.05 0.00 | -1.73 -1.74", "Al1 | -2.17 0.89 1.00 | 0.00 -0.01 0.01 | 0.01 0.00 | 2.57 2.57", "Al2 | 0.27 2.11 -1.19 | 0.00 -0.03 0.02 | 0.01 0.00 | 2.58 2.58", "Al3 | 0.22 2.27 1.47 | 0.00 0.00 0.01 | 0.01 0.00 | 2.58 2.58", "O3 | 1.03 -1.84 -2.10 | 0.00 0.00 -0.02 | 0.00 0.00 | -1.71 -1.71", "O4 | -1.29 -0.53 -2.13 | 0.00 0.00 -0.02 | 0.00 0.00 | -1.71 -1.71", "O5 | 1.04 0.82 -2.13 | 0.00 0.00 -0.02 | 0.00 0.00 | -1.71 -1.71", "O6 | -1.49 -0.43 2.39 | -0.15 0.01 0.04 | 0.07 0.00 | -1.73 -1.74", "O7 | 1.23 0.95 2.38 | 0.07 0.14 0.04 | 0.07 0.00 | -1.73 -1.74", "O8 | 1.05 -2.08 2.38 | 0.09 -0.15 0.06 | 0.08 0.00 | -1.73 -1.74", "Al4 | 0.26 -0.51 3.14 | 0.00 -0.02 -0.13 | 0.10 0.00 | 2.57 2.52", "O9 | -0.47 0.75 4.49 | 0.00 0.01 -0.01 | 0.00 0.00 | -1.72 -1.72", "Al5 | 0.26 -3.27 3.68 | 0.01 -0.01 0.01 | 0.01 0.00 | 2.59 2.59", "O10 | 1.72 -0.52 4.49 | 0.00 0.00 -0.02 | 0.00 0.00 | -1.73 -1.73"]}, "curves_in_HSE06": {"columns": "x | Q in u½Å | the cell's energy in eV above its own minimum, of N_O–Si_Al(-1) | of N_O–Si_Al(-2). Brackets mark a point that the curve leaves out, as one charge's electrons are changing their state there or before it, and a dash one that wasn't obtained.", "points": ["-1.47 | -2.69 | 2.500 | –", "-1.05 | -1.91 | 1.377 | (4.144)", "-0.67 | -1.22 | 0.586 | (3.330)", "-0.31 | -0.57 | 0.132 | 2.435", "0.00 | 0.00 | 0.000 | 1.588", "0.25 | 0.46 | 0.090 | 0.953", "0.50 | 0.91 | 0.366 | 0.445", "0.75 | 1.37 | 0.839 | 0.116", "1.00 | 1.83 | 1.519 | 0.000", "1.28 | 2.33 | 2.525 | 0.154", "1.54 | 2.82 | 3.755 | 0.614", "1.81 | 3.31 | 5.261 | 1.415", "2.08 | 3.80 | 7.092 | 2.617"]}, "host_crystal": {"primitive_cell_Å": ["-4.7596 0.0000 0.0000", "2.3798 -4.1219 0.0000", "-2.3798 1.3740 4.3321"], "supercell_matrix": [[-2, -3, -1], [0, 2, -1], [3, 0, -1]], "nearest_image_Å": 12.7, "means_over_directions_in_r²SCAN": {"optical_permittivity": 3.1, "static_permittivity": 10.1, "mean_longitudinal_optical_phonon_meV": 108}, "masses_of_one_band_and_valley_in_HSE06": {"electron": {"density_of_states": 0.38, "harmonic_mean": 0.38}, "hole": {"density_of_states": 2.1, "harmonic_mean": 0.9}}}, "notes_on_the_results": {"notes_with_values_in_HSE06_unless_they_name_another_method": ["This N_O–Si_Al(-1) lies 0.38 eV above the lowest that was found at that charge, and so is metastable. The level between the two charges' lowest states is at 6.78 eV from the valence band's edge.", "In N_O–Si_Al(-1), Si has left its site.", "N_O–Si_Al(-1) is never the lowest charge (a negative U), by at least 0.49 eV: 0 and -2 are equal at 7.27 eV from the valence band's edge.", "In N_O–Si_Al(-2), Si has left its site."]}, "run_times": ["HSE06 relaxation and search for lower electronic states in our DFT code, 4 runs (190 atoms): 20 to 42 s each on one H100.", "HSE06 in our DFT code: both charges' relaxations, the points of both curves, and the searches for lower electronic states (190 atoms): 159 s on one H100.", "HSE06 relaxation of the perfect supercell, and band edges in the primitive cell, in our DFT code (190 atoms): 22 s on one H200.", "HSE06 electron–phonon couplings with the band edges in our DFT code (190 atoms): 105 s on one H100.", "DD-r²SCAN in our DFT code: both charges' relaxations, the points of both curves, and the searches for lower electronic states (190 atoms): 204 s on one H100.", "DD-r²SCAN relaxation of the perfect supercell, and band edges in the primitive cell, in our DFT code (190 atoms): 14 s on one H200.", "HISS in our DFT code: both charges' relaxations, the points of both curves, and the searches for lower electronic states (190 atoms): 216 s on one H100.", "HISS relaxation of the perfect supercell, and band edges in the primitive cell, in our DFT code (190 atoms): 28 s on one H200.", "r²SCAN in our DFT code: both charges' relaxations, the points of both curves, and the searches for lower electronic states (190 atoms): 675 s on 32 vCPUs (Intel Xeon 6975P-C).", "r²SCAN relaxation of the perfect supercell, and band edges in the primitive cell, in our DFT code (190 atoms): 12 s on 32 vCPUs (AMD EPYC)."]}